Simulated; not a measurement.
{"formula": "Ni9GaAl2", "space_group": "P4/mmm", "property": "magnetic moments under pressure", "method": {"name": "r²SCAN, from cells of slightly less and more volume with the shape and atoms relaxed, at 0 K", "program": "dft", "known_error": "In our tests of r²SCAN on three strongly magnetic metals, the net moment's fall with pressure was within 12% of the measured one in two of them, but three times too small in YFe₂, and in 29 crystals whose d ln m/d ln V was 1 or more, another meta-GGA found no magnetic order in half, and typically differed by a factor of two in the rest."}, "notes": ["The remaining notes are on the crystal's structure and ground state.", "r²SCAN can give a metal moments that are too large, or that the real one lacks, and can choose the wrong order."], "structure": {"cell": {"a": 3.53, "c": 10.597}, "sites": [["Ni", "1a", 0, 0, 0], ["Ni", "2e", 0, 0.5, 0.5], ["Ni", "2g", 0, 0, 0.3335], ["Ni", "4i", 0, 0.5, 0.1674], ["Ga", "1c", 0.5, 0.5, 0], ["Al", "2h", 0.5, 0.5, 0.3336]], "relaxed_in": "r²SCAN", "starting_structure": "a calculated one from the Alexandria database"}, "values": {"log_moment_slope_with_log_volume": 0.95, "hydrostatic_bulk_modulus_GPa": 203}, "ground_state": {"method": "r²SCAN", "program": "dft", "energy_above_hull_meV_per_atom": 0, "magnetic_order": "ferromagnetic"}, "notes_on_the_results": {"notes": ["With 2% less and more volume (steps of 0.02 in ln V), and the shape and atoms relaxed, in the same magnetic order, the pressure changes by +4.24 and −3.86 GPa, which is a bulk modulus of 203 GPa. Each 1% of volume changes a by 0.33% and c by 0.33%.", "The integral of the spin density's size, which is 0.34 μB per atom, changes by −1.88% when squeezed and by +1.92% when stretched, so d ln m/d ln V is 0.95. The net moment changes by −0.030 and +0.030 μB per formula unit."]}, "run_times": {"this_property": ["r²SCAN relaxation in a fixed cell, 7 runs (12 atoms, 726 k-points, spin-polarised): from 14 s (1 step) to 66 s (3 steps) on 16 vCPUs, summing to 3.5 min."]}}